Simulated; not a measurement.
{"material": "amorphous SiO₂/largely crystalline HfO₂ with an oxide layer of 50% Ba and 50% Nd", "family": "dipole layers between amorphous silica and largely crystalline hafnia", "design": {"dopant": "Ba", "codopant": "Nd", "share": 50}, "added_cations_1e14_per_cm2": {"Ba": 3.63, "Nd": 3.63}, "method": "Learned potentials made this structure. NEP89 quenched the two films, and PET-MAD relaxed them, and then, with every mass set to 25 u, melted the middle of the stack at 5000 K, held it at 3200 K for 4.5 ps, cooled it to 1400 K in 9 ps and then to 100 K, and relaxed it. r²SCAN in our DFT code at 500 eV (PAW, Γ point, dipole correction) then relaxed it for up to 12 steps, towards 0.12 eV/Å. Atoms tagged 0 stayed where the potentials put them, and those tagged 2 moved as one body. The undoped stacks' and crystalline oxides' values were calculated beforehand in our DFT code, with the same PAW files. A threshold shift is the vacuum step of a blank, which is the same stack with a layer of HfO₂, less this stack's. The learned potential is poor for open 4f shells, so it melted La in place of Nd, and only the DFT relaxation tells the two apart. There Nd is trivalent, with its 4f electrons held in the core, so their levels are left out of the gap.", "check_against_measurements": "This method missed its check: for six elements, differences between mean shifts were 0.32 V off, where 0.25 was allowed and predicting no change gives 0.44. That supports a large change's direction, and not its size. The other quantities are unchecked. No measured shift was compared for Ba. No measured shift was compared for Nd.", "limits": "There is no silicon channel, gate metal or fixed charge, and the layer was put at the interface by hand. The potentials have no explicit long-range electrostatics. PET-MAD's energies favour large dipoles more than r²SCAN's do, so it probably exaggerates differences between layers. The slab's free faces can set its gap. The melt's height is fixed by an assumed volume for each oxide, which the added thickness mostly repeats.", "note": "This is one small glass. Its step scatters from glass to glass by 0.6 to 1.2 V, depending on the layer, so only the mean of many is a prediction. A state's shares are as our DFT code divides it among the atoms, and another division would give other shares.", "caution": "Some of these results are doubtful; see the notes after them.", "zero_of_the_shifts": "The blank only adds HfO₂ to HfO₂, which should shift nothing, yet its vacuum step lies 0.26 ± 0.05 V from that of the stack with no layer, for an unknown cause. So the zero of these shifts is unsure by about that much, and those from the blank were mostly more negative than the measured ones.", "threshold_shift_of_all_cells_V": {"mean": -1.04, "standard_error": 0.076, "cells": 128, "mean_from_the_stack_with_no_layer": -0.775}, "r2SCAN": {"vacuum_step_hafnia_less_silica_eV": -0.016, "slab_gap_eV": 3.845, "highest_filled_state_shares": {"O": 0.95, "Si": 0.0, "Hf": 0.05, "Nd": 0.0, "Ba": 0.0}, "lowest_empty_state_shares": {"O": 0.46, "Si": 0.01, "Hf": 0.33, "Nd": 0.19, "Ba": 0.01}, "threshold_shift_V": -1.129, "largest_force_left_eV_per_angstrom": 0.113, "dopants": {"Ba": {"effective_coordination_number": 5.95, "oxygen_bond_angstrom": 2.696, "share_of_its_oxygens_on_Si": 0.55, "share_of_its_oxygens_on_Hf": 0.5}, "Nd": {"effective_coordination_number": 4.63, "oxygen_bond_angstrom": 2.332, "share_of_its_oxygens_on_Si": 0.2, "share_of_its_oxygens_on_Hf": 0.85}}, "Si_O_Si_bridges": 43, "oxygens_on_one_Si": 10, "O_O_bonds": 0}, "structure_from_the_learned_potentials": {"cell_angstrom": [10.5, 10.5, 30.0], "elements": "O O O O O O O O O Si O O Si Si O Si Si Si O O O O O O O Si O O O O O Si O O O O O O O O O O Si Si Si O Si O O O Si O O O Si Si O O Si Si Si O Si O Si Si O O Si O Si Si O Hf O O Hf Hf Hf O O Hf Hf O O O O Hf O O O O Hf Hf Hf Hf Hf O O O O Hf Hf O O O Hf O Hf O O O Hf Hf O O Hf O O Hf O Hf O O O Hf Hf O O O O O O Hf O O O O O O O O O O O Nd O Nd O Nd O O O Ba Ba Nd O O O Ba O Ba", "tags": "011011101101010001010010001001110010000111001101111111010001000001001111211122121221111211221111112221122222122211212222221212211111221222121111111111111111111111", "positions_angstrom": [[2.528, 2.356, 8.015], [2.416, 7.877, 11.128], [9.53, 0.164, 11.099], [9.384, 2.866, 5.742], [2.292, 3.489, 12.293], [10.275, 3.568, 11.569], [9.353, 10.256, 13.886], [5.701, 1.542, 8.4], [5.731, 9.026, 14.088], [2.348, 8.663, 9.742], [9.777, 0.232, 6.012], [0.189, 6.078, 11.957], [1.121, 2.605, 8.789], [9.605, 0.769, 12.631], [4.651, 5.591, 5.472], [5.046, 5.304, 8.626], [5.757, 1.38, 6.787], [10.138, 9.678, 9.952], [10.267, 6.33, 7.828], [0.592, 1.422, 12.768], [6.161, 8.542, 8.13], [0.676, 4.146, 8.632], [5.628, 9.167, 10.774], [8.3, 8.687, 6.46], [2.06, 7.514, 8.613], [2.782, 2.344, 6.396], [4.643, 1.412, 10.628], [6.246, 7.569, 5.687], [6.214, 5.723, 7.595], [8.305, 5.093, 12.569], [1.236, 9.843, 9.709], [9.486, 4.951, 11.566], [2.756, 3.814, 5.708], [6.211, 10.37, 6.313], [6.98, 2.527, 10.704], [10.495, 1.789, 7.947], [9.468, 9.701, 8.466], [2.093, 6.323, 6.303], [4.251, 1.66, 6.174], [3.764, 9.182, 9.125], [1.335, 2.082, 10.272], [9.955, 8.201, 10.639], [6.706, 8.83, 6.633], [8.045, 3.649, 6.328], [5.013, 0.083, 11.59], [8.512, 1.94, 12.824], [3.29, 5.213, 6.291], [0.499, 8.363, 13.327], [1.728, 7.098, 18.518], [4.883, 6.7, 9.575], [5.643, 10.043, 15.284], [5.202, 3.994, 9.59], [6.341, 0.63, 12.378], [7.104, 10.104, 16.074], [1.117, 7.121, 7.342], [6.958, 2.142, 12.327], [1.428, 1.684, 5.747], [7.371, 4.934, 5.5], [9.78, 4.975, 8.594], [1.072, 2.623, 11.78], [6.162, 5.963, 5.989], [6.855, 2.518, 6.352], [9.676, 9.382, 6.896], [8.59, 4.231, 7.768], [10.389, 1.69, 6.316], [5.161, 8.409, 9.402], [3.717, 4.89, 7.821], [0.492, 8.458, 6.65], [10.161, 7.605, 12.118], [9.134, 5.309, 10.018], [5.637, 2.377, 9.797], [9.577, 8.688, 14.199], [3.594, 8.968, 24.528], [3.971, 3.718, 19.114], [0.081, 5.704, 20.801], [8.478, 0.04, 18.477], [1.846, 2.568, 24.098], [1.846, 7.817, 24.095], [7.584, 1.293, 17.176], [7.097, 6.528, 24.464], [1.591, 8.007, 16.091], [3.595, 5.153, 22.997], [5.346, 7.816, 24.096], [5.681, 2.884, 20.115], [3.864, 6.573, 15.949], [4.177, 3.93, 17.131], [7.158, 5.31, 20.902], [0.099, 10.403, 22.997], [5.163, 1.114, 15.509], [9.251, 2.063, 16.462], [0.093, 3.718, 24.521], [5.344, 9.283, 22.708], [1.995, 5.972, 20.229], [5.24, 0.951, 20.239], [5.326, 6.71, 20.294], [7.317, 3.907, 19.269], [3.809, 0.842, 17.214], [3.756, 5.06, 20.823], [0.096, 6.529, 24.464], [3.597, 1.278, 24.47], [1.846, 4.032, 22.706], [8.82, 0.79, 20.327], [0.175, 7.029, 17.048], [8.848, 9.287, 22.704], [1.848, 1.306, 22.516], [8.849, 6.558, 22.51], [8.846, 2.566, 24.09], [0.096, 8.97, 24.522], [8.76, 6.569, 20.254], [7.093, 3.717, 24.517], [5.342, 1.304, 22.51], [7.097, 1.277, 24.461], [5.278, 5.636, 16.912], [3.25, 8.008, 17.226], [5.346, 6.555, 22.512], [4.384, 9.448, 16.238], [5.344, 2.567, 24.091], [8.845, 4.035, 22.703], [8.851, 1.307, 22.508], [0.095, 5.152, 22.996], [1.848, 6.554, 22.512], [7.096, 10.4, 22.995], [9.546, 7.751, 18.657], [3.596, 3.72, 24.523], [3.47, 7.526, 20.331], [7.095, 5.152, 22.995], [3.596, 10.402, 23.001], [10.498, 10.42, 20.84], [3.739, 10.34, 12.46], [5.549, 5.163, 18.939], [2.729, 9.846, 18.052], [3.731, 10.36, 20.921], [1.848, 9.281, 22.704], [8.847, 7.819, 24.092], [3.545, 1.781, 19.054], [3.595, 6.527, 24.467], [0.096, 1.278, 24.467], [5.343, 4.033, 22.701], [5.738, 0.546, 18.307], [7.096, 8.968, 24.521], [6.785, 5.963, 15.761], [2.015, 4.327, 19.069], [6.912, 3.183, 17.439], [7.056, 7.768, 20.026], [8.832, 2.586, 19.545], [2.785, 5.545, 11.112], [0.117, 5.145, 16.519], [7.436, 8.437, 17.745], [2.33, 1.885, 16.432], [0.631, 3.063, 17.434], [8.768, 7.815, 13.017], [5.124, 7.417, 18.117], [8.482, 5.403, 18.688], [3.879, 3.035, 14.257], [3.09, 8.318, 13.718], [1.911, 9.399, 20.091], [7.027, 0.136, 20.867], [3.918, 5.916, 12.749], [9.38, 8.116, 15.683], [8.36, 4.076, 14.989], [6.256, 3.182, 13.301], [6.332, 6.692, 13.175]]}, "structure_after_r2SCAN": {"cell_angstrom": [10.5, 10.5, 30.0], "elements": "O O O O O O O O O Si O O Si Si O Si Si Si O O O O O O O Si O O O O O Si O O O O O O O O O O Si Si Si O Si O O O Si O O O Si Si O O Si Si Si O Si O Si Si O O Si O Si Si O Hf O O Hf Hf Hf O O Hf Hf O O O O Hf O O O O Hf Hf Hf Hf Hf O O O O Hf Hf O O O Hf O Hf O O O Hf Hf O O Hf O O Hf O Hf O O O Hf Hf O O O O O O Hf O O O O O O O O O O O Nd O Nd O Nd O O O Ba Ba Nd O O O Ba O Ba", "tags": "011011101101010001010010001001110010000111001101111111010001000001001111211122121221111211221111112221122222122211212222221212211111221222121111111111111111111111", "positions_angstrom": [[2.528, 2.356, 8.015], [2.423, 7.821, 11.097], [9.565, 0.095, 11.084], [9.384, 2.866, 5.742], [2.351, 3.462, 12.251], [10.342, 3.46, 11.46], [9.517, 10.108, 13.835], [5.701, 1.542, 8.4], [5.987, 8.795, 13.742], [2.366, 8.643, 9.738], [9.777, 0.232, 6.012], [0.351, 5.978, 11.84], [1.121, 2.605, 8.789], [9.7, 0.669, 12.619], [4.651, 5.591, 5.472], [5.046, 5.304, 8.626], [5.757, 1.38, 6.787], [10.17, 9.624, 9.934], [10.267, 6.33, 7.828], [0.678, 1.361, 12.73], [6.161, 8.542, 8.13], [0.676, 4.146, 8.632], [5.639, 9.208, 10.737], [8.3, 8.687, 6.46], [2.06, 7.514, 8.613], [2.782, 2.344, 6.396], [4.687, 1.44, 10.646], [6.246, 7.569, 5.687], [6.214, 5.723, 7.595], [8.524, 4.944, 12.642], [1.262, 9.827, 9.694], [9.612, 4.866, 11.545], [2.756, 3.814, 5.708], [6.211, 10.37, 6.313], [7.045, 2.533, 10.688], [10.495, 1.789, 7.947], [9.468, 9.701, 8.466], [2.093, 6.323, 6.303], [4.251, 1.66, 6.174], [3.767, 9.18, 9.113], [1.414, 2.018, 10.232], [10.034, 8.121, 10.566], [6.706, 8.83, 6.633], [8.045, 3.649, 6.328], [5.07, 0.093, 11.588], [8.602, 1.837, 12.828], [3.29, 5.213, 6.291], [0.691, 8.287, 13.205], [2.18, 6.634, 18.3], [4.864, 6.702, 9.547], [6.01, 9.68, 15.042], [5.225, 3.991, 9.58], [6.404, 0.645, 12.353], [7.499, 9.687, 15.767], [1.117, 7.121, 7.342], [7.061, 2.134, 12.316], [1.428, 1.684, 5.747], [7.371, 4.934, 5.5], [9.78, 4.975, 8.594], [1.157, 2.562, 11.738], [6.162, 5.963, 5.989], [6.855, 2.518, 6.352], [9.676, 9.382, 6.896], [8.59, 4.231, 7.768], [10.389, 1.69, 6.316], [5.162, 8.412, 9.402], [3.717, 4.89, 7.821], [0.492, 8.458, 6.65], [10.338, 7.516, 12.028], [9.147, 5.267, 10.033], [5.683, 2.38, 9.802], [9.787, 8.531, 14.127], [4.15, 8.324, 24.251], [4.511, 3.169, 18.848], [0.629, 5.138, 20.541], [9.016, -0.612, 18.175], [2.401, 1.923, 23.82], [2.402, 7.172, 23.818], [8.142, 0.748, 16.97], [7.653, 5.883, 24.187], [2.048, 7.504, 15.83], [4.15, 4.508, 22.72], [5.901, 7.171, 23.819], [6.219, 2.305, 19.866], [4.452, 6.146, 15.633], [4.692, 3.453, 16.876], [7.704, 4.691, 20.627], [0.655, 9.758, 22.72], [5.426, 0.695, 15.302], [9.746, 1.605, 16.219], [0.649, 3.074, 24.244], [5.9, 8.638, 22.431], [2.52, 5.404, 19.979], [5.798, 0.37, 19.993], [5.833, 6.125, 20.079], [7.845, 3.286, 19.032], [4.204, 0.352, 17.034], [4.294, 4.463, 20.545], [0.652, 5.884, 24.187], [4.152, 0.634, 24.193], [2.402, 3.387, 22.429], [9.37, 0.082, 20.032], [0.613, 6.586, 16.808], [9.403, 8.642, 22.427], [2.403, 0.661, 22.239], [9.404, 5.913, 22.233], [9.401, 1.921, 23.813], [0.652, 8.325, 24.244], [9.287, 5.928, 19.966], [7.648, 3.072, 24.24], [5.898, 0.659, 22.233], [7.652, 0.632, 24.184], [5.76, 5.199, 16.734], [3.706, 7.517, 16.948], [5.901, 5.91, 22.235], [4.862, 8.96, 16.046], [5.899, 1.922, 23.814], [9.4, 3.39, 22.426], [9.407, 0.662, 22.231], [0.651, 4.507, 22.718], [2.404, 5.909, 22.235], [7.651, 9.756, 22.718], [9.913, 7.137, 18.371], [4.151, 3.075, 24.246], [3.959, 6.933, 20.177], [7.65, 4.507, 22.718], [4.151, 9.757, 22.724], [11.052, 9.725, 20.552], [3.802, 10.421, 12.495], [6.111, 4.609, 18.693], [3.146, 9.323, 17.811], [4.302, 9.753, 20.643], [2.404, 8.636, 22.427], [9.402, 7.174, 23.815], [4.091, 1.238, 18.862], [4.151, 5.882, 24.19], [0.652, 0.633, 24.19], [5.899, 3.389, 22.424], [6.268, -0.027, 18.057], [7.652, 8.323, 24.244], [7.427, 5.843, 15.961], [2.546, 3.782, 18.788], [7.407, 2.635, 17.185], [7.553, 7.118, 19.71], [9.304, 1.865, 19.207], [2.839, 5.484, 11.08], [0.588, 4.704, 16.271], [7.834, 7.912, 17.473], [2.693, 1.439, 16.364], [0.985, 2.673, 17.313], [8.96, 7.66, 12.958], [5.481, 6.872, 17.947], [9.245, 4.592, 18.518], [3.992, 2.575, 14.164], [3.322, 8.219, 13.563], [2.5, 8.774, 19.875], [7.573, -0.508, 20.586], [4.117, 5.908, 12.581], [9.779, 7.854, 15.584], [8.79, 3.767, 14.991], [6.393, 3.189, 13.3], [6.498, 6.334, 13.258]]}, "notes_on_the_results": {"known_limit": "Where our DFT code holds a lanthanide's 4f shell in the core, it uses pslibrary's PAW files with an added f projector. That projector was set by agreement with VASP, so a repeat in VASP isn't wholly independent. "}, "run_times": ["melt and quench of 2 cells with the learned potential PET-MAD, 64 runs (162 atoms): 2,136 to 4,537 s each on 4 vCPUs (AMD EPYC, Intel Xeon).", "r²SCAN relaxation in our DFT code, 128 runs (162 atoms): 134 to 1,223 s each on 16 vCPUs (AMD EPYC, Intel Xeon).", "HSE06 single point in our DFT code, 4 runs (162 atoms): 414 to 756 s each on 16 vCPUs (AMD EPYC, Intel Xeon)."]}